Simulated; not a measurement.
{"formula": "Cu3Au", "space_group": "Pm-3m", "property": "the elastic constants, and the bulk, shear and Young's moduli", "method": {"name": "small strains, starting from the crystal as relaxed in revTPSS", "program": "VASP 6.6.1", "run_in": "revTPSS", "as_run": ["VASP strained the relaxed crystal, in revTPSS."], "in_general": "The cell is strained slightly along each independent direction, its atoms are relaxed, and the elastic constants are read from the stresses, in the ground state's own method and magnetic order. The moduli are Hill's means for a dense polycrystal at 0 K. They say how a perfect crystal gives at first, and nothing of when it yields or breaks. Our DFT code, VASP or ABINIT gives the forces and stresses, and our own scripts fit the constants to them. Outside our DFT code they also relax the atoms, and they correct VASP's stress for its cutoff."}, "notes": ["VASP strained the relaxed crystal, in revTPSS."], "values": {"bulk_modulus_in_GPa": 175, "shear_modulus_in_GPa": 61, "Young's_modulus_in_GPa": 164}, "structure": {"cell": {"a": 3.709}, "sites": [["Cu", "3c", 0, 0.5, 0.5], ["Au", "1a", 0, 0, 0]], "relaxed_in": "revTPSS", "starting_structure": "a measured one from the Crystallography Open Database"}, "notes_on_the_results": {"notes": ["Elastic constants in GPa (atoms relaxed under strains of about 2%): C₁₁ = 221, C₁₂ = 153, C₄₄ = 90.2.", "A polycrystal, by Hill's mean: bulk modulus 175 GPa, shear modulus 61.0 GPa, Young's modulus 164 GPa, Poisson's ratio 0.34."]}, "run_times": {"this_calculation": ["The learned potential PET-OMat, finite-difference Hessian to precondition DFT's relaxation, 2 runs (4 atoms): 1 s each on 4 vCPUs (Intel Xeon).", "VASP, revTPSS relaxation in a fixed cell for the elastic constants, 2 runs (4 atoms, 20×20×20 k-mesh, 1 step): 4.9 to 5.2 min each on 32 vCPUs.", "Together these used 5.4 vCPU-hours."]}}